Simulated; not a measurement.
{"formula": "Mn2GaCr3O8", "space_group": "R-3m", "property": "band gap", "method": {"name": "HSE06, without phonons or spin–orbit coupling", "program": "dft", "known_error": "In our tests on 44 magnetic insulators of 3d metals, HSE06 missed the measured gap, mostly an edge of absorption, by 0.7 eV on average, and was usually too wide."}, "notes": ["The least direct gap is taken within one spin.", "Excitations within a partly filled d shell can absorb light far below this gap.", "Coordinates of k are in the reciprocal axes of the conventional cell.", "The remaining notes are on the crystal's structure and ground state.", "r²SCAN+U can choose the wrong magnetic order, or give one to a crystal that really has none."], "caution": "The crystal's structure or ground state is in some doubt; see the notes after the results.", "structure": {"cell": {"a": 5.988, "c": 14.586}, "sites": [["Mn", "6c", 0, 0, 0.3755], ["Ga", "3a", 0, 0, 0], ["Cr", "9d", 0.5, 0, 0.5], ["O", "6c", 0, 0, 0.2358], ["O", "18h", 0.1475, 0.8525, 0.0877]], "relaxed_in": "r²SCAN+U (U = 1.7 eV on Mn and 1 eV on Cr)", "starting_structure": "a guess, made by putting other elements into another crystal's structure, and relaxing or resizing it with learned potentials"}, "values": {"band_gap_eV": 3.86, "gap_type": "between opposite spins", "valence_top_at": "Γ", "conduction_bottom_at": "zone-boundary point k = (0, 0.5, 1)", "least_direct_gap_eV": 3.94, "least_direct_gap_at": "Γ", "sizes_of_the_largest_moments_within_atomic_spheres_μB": {"Mn": 4.05, "Cr": 2.46}}, "ground_state": {"method": "r²SCAN+U", "program": "dft", "energy_above_hull_meV_per_atom": 1, "band_gap_eV": 2.79, "magnetic_order": "ferrimagnetic"}, "notes_on_the_results": {"notes": ["The valence top is in the majority spin, and the conduction bottom in the other.", "The remaining notes are on the crystal's structure and ground state.", "In rougher runs, whose k-points may differ, another magnetic order has nearly the lowest one's energy, and a gap in r²SCAN+U that is about 0.3 eV wider."]}, "run_times": {"this_property": ["HSE06 single point (14 atoms, 4×4×4 k-mesh, spin-polarised): 42 s on 16 vCPUs (AMD EPYC)."]}}